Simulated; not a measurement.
{"title": "The residual resistivity of AuAl2 (fluorite) with Au on sites of Al, 5.8 for each 100 of all its sites, which is 9% of its Al sites", "composition, at.%": {"Al": 60.9, "Au": 39.1}, "the perfect crystal": "AuAl2 (fluorite), Fm-3m (225)", "series": ["The residual resistivity of AuAl2 (fluorite) with Au on sites of Al", "The residual resistivity of AuAl2 (fluorite) with defects, about 6 for each 100 of all the crystal's sites", "The residual resistivity of aluminides with the other element on sites of Al, about 6 for each 100 of all the crystal's sites"], "method": "The Kubo–Greenwood formula, summed by our own script on the levels and velocities of plane-wave PAW DFT in VASP 6.6.1, in r²SCAN, PBEsol and LDA, all on structures that PBEsol relaxed at 400 eV on 2×2×2 k-points. Each method has one self-consistent run on each cell, on 8 other inequivalent k-points, at 400 eV, with a Gaussian smearing of 0.1 eV and the PBE PAW datasets Al and Au. The runs have no spin, and no moments were tried. A periodic cell conducts perfectly by itself, so each one's conductivity, as a mean over directions, was summed with an added scattering rate η of 0.1 to 0.5 eV (a Lorentzian's half width), and fitted to 1/(ρ + aη) + cη. The result is the cells' mean ρ, and the extrapolation is our own. The atoms are at rest, so it leaves out phonons, as well as grain boundaries, surfaces, spin–orbit coupling and localisation beyond the cell.", "structures found by": "Three supercells of different shapes each had 138 Al and 69 Au sites. In each, 12 random Al atoms were replaced by Au. Each cell was shaken and relaxed on the learned potential PET-MAD, and PBEsol then relaxed its atoms and its cell. The disorder is frozen in, and wasn't annealed. We didn't calculate whether the crystal would hold so much, or would hold it in this form, so a real film may instead have other defects, clusters or a second phase.", "our tests": "We compared about 680 of our results with about 3 defects for each 100 sites, in PBEsol, with the dilute limit by another method and program, which they needn't match exactly. In hosts with ample carriers, about 530 defects with no spin gave a median of 0.99 times that limit, with four fifths between 0.78 and 1.22 times, and all between 0.3 and 2.5. Another 70 weak scatterers, whose limit is under 5 µΩ·cm, gave 0.8 to 2.3 times, and 34 that were run with spin 0.2 to 1.9. In semimetals and other hosts with few carriers, 46 gave 0.1 to 3.3 times. That leaves out the cases that we call unresolved and ten whose guests lay in another place, and no larger amount was compared. The functionals share these errors, so their spread is no bound on them.", "lab check": "This method narrowly passed its lab check on crystals. r²SCAN (or PBEsol, for three with moments) was off by a factor of 1.32 on average, where our limit for passing is 1.35, against the measured residual resistivities of 21 crystals with 2 to 26% of vacancies or solutes. It gave 0.6 to 1.3 times the measured value, but 3.5 times for one nitride whose perfect crystal is unstable. It put in the right order all ten pairs that differ only in amount, and whose measured values differ by over 20%. None had interstitials or exchanged atoms, and none was of NiAl, TiN, Ru, Mo, Rh or Ir.", "doubts": ["Spin–orbit coupling, which these values lack, raised the resistivity of a lone defect of their sort by 41% in our other runs."], "results": {"r²SCAN": {"the residual resistivity, in µΩ·cm": 18.8, "the same from each cell alone, µΩ·cm": [18.7, 17.8, 19.9], "the same from η of 0.2 to 0.6 eV, µΩ·cm": 19.8, "the same for the perfect crystal, which should give zero, µΩ·cm": 0.5, "states at the Fermi level, per eV and atom": 0.31, "the perfect crystal's states there": 0.32}, "PBEsol": {"the residual resistivity, in µΩ·cm": 17.2, "the same from each cell alone, µΩ·cm": [17.7, 15.9, 17.9], "the same from η of 0.2 to 0.6 eV, µΩ·cm": 18.2, "the same for the perfect crystal, which should give zero, µΩ·cm": 0.4, "states at the Fermi level, per eV and atom": 0.32, "the perfect crystal's states there": 0.33}, "LDA": {"the residual resistivity, in µΩ·cm": 17.1, "the same from each cell alone, µΩ·cm": [17.8, 15.7, 17.8], "the same from η of 0.2 to 0.6 eV, µΩ·cm": 18.1, "the same for the perfect crystal, which should give zero, µΩ·cm": 0.4, "states at the Fermi level, per eV and atom": 0.32, "the perfect crystal's states there": 0.33}}, "the methods' range, as % of their mean": 10, "the resistivity over the number of defects for each 100 of all the sites, µΩ·cm": {"r²SCAN": 3.2, "PBEsol": 3.0, "LDA": 2.9}, "each element's rough share of the states at the Fermi level within the atoms' spheres, in r²SCAN, %": {"Al": 33, "Au": 67}, "the relaxed cells, in PBEsol": {"density, g/cm³": 8.54, "the perfect crystal's density, g/cm³": 7.71, "swelling over the perfect crystal with as many sites, % by volume (unsure by 0.5 points or more)": 1.0, "the largest principal strain of any cell against the perfect crystal, at equal volumes, % (unsure by up to 2 points)": 0.8, "rms move of the atoms from their sites, Å": 0.13, "shortest and typical distance from an atom of the first element to the nearest of the second, Å": {"Au–Au": [2.7, 2.78], "Au–Al": [2.49, 2.57], "Al–Al": [2.84, 2.95]}}, "the first cell": {"vectors, Å": [[6.05, -9.097, 9.13], [-11.992, -8.974, -2.993], [9.002, -8.975, -12.001]], "atoms, Å": [["Al", 1.51, -16.53, -10.4], ["Al", 4.5, -13.48, -7.48], ["Al", 4.5, -13.49, -10.55], ["Al", 7.44, -10.4, -7.4], ["Al", 7.55, -10.4, -10.36], ["Al", -1.48, -16.39, -10.44], ["Al", 1.54, -19.52, -7.4], ["Al", 4.53, -16.49, -4.39], ["Al", 4.56, -16.47, -7.45], ["Al", 7.47, -13.46, -4.42], ["Al", 7.46, -13.46, -7.42], ["Al", -1.49, -19.46, -7.44], ["Al", -1.46, -19.44, -10.37], ["Al", 1.56, -16.51, -7.4], ["Al", 4.6, -19.5, -4.42], ["Al", 7.63, -16.48, -1.5], ["Al", 7.58, -16.47, -4.39], ["Al", 10.5, -13.53, -1.47], ["Al", 10.54, -13.51, -4.4], ["Al", 1.56, -19.47, -4.44], ["Al", 7.69, -19.55, -1.46], ["Al", 4.43, -7.47, -7.47], ["Al", 10.58, -16.53, -1.38], ["Al", 1.56, -22.55, -4.3], ["Al", 4.57, -19.7, -1.34], ["Al", 1.4, -10.51, -7.53], ["Al", -1.46, -16.49, -7.42], ["Al", 1.58, -13.56, -4.38], ["Al", 1.6, -13.51, -7.46], ["Al", 4.47, -10.49, -4.45], ["Al", 4.47, -10.47, -7.49], ["Al", -4.52, -16.48, -7.42], ["Al", -4.5, -16.32, -10.43], ["Al", -1.49, -13.38, -7.58], ["Al", 1.57, -16.53, -4.41], ["Al", 4.5, -13.53, -1.4], ["Al", 4.54, -13.49, -4.43], ["Al", 7.47, -10.54, -1.43], ["Al", 7.51, -10.49, -4.45], ["Al", -1.48, -16.5, -4.45], ["Al", 1.56, -19.62, -1.48], ["Al", 4.5, -16.79, 1.5], ["Al", 4.55, -16.51, -1.43], ["Al", 7.48, -13.63, 1.66], ["Al", 7.54, -13.51, -1.38], ["Al", -1.47, -19.48, -1.44], ["Al", -1.5, -19.46, -4.48], ["Al", 1.58, -16.52, -1.46], ["Al", 7.59, -16.62, 1.54], ["Al", -7.67, -13.36, -7.44], ["Al", 10.72, -13.61, 1.56], ["Al", 1.31, -19.58, 1.62], ["Al", -4.51, -13.56, -7.51], ["Al", -1.5, -10.56, -4.58], ["Al", 1.48, -7.4, -4.49], ["Al", -1.46, -13.55, -4.41], ["Al", 1.56, -10.45, -1.47], ["Al", 1.54, -10.52, -4.43], ["Al", 4.55, -7.54, -1.41], ["Al", 4.43, -7.59, -4.41], ["Al", -4.45, -13.55, -4.42], ["Al", -1.47, -16.54, -1.47], ["Al", 1.44, -13.44, 1.71], ["Al", 1.58, -13.55, -1.43], ["Al", 4.43, -10.57, 1.63], ["Al", 4.54, -10.54, -1.39], ["Al", -4.52, -16.61, -1.43], ["Al", -4.45, -16.5, -4.45], ["Al", -1.51, -13.56, -1.37], ["Al", 1.58, -16.63, 1.61], ["Al", 4.86, -13.63, 4.65], ["Al", 4.55, -13.64, 1.6], ["Al", 7.68, -10.73, 4.62], ["Al", 7.52, -10.56, 1.56], ["Al", -1.57, -16.77, 1.49], ["Al", -7.5, -10.48, -4.65], ["Al", -4.49, -10.48, -4.42], ["Al", -1.52, -7.55, -1.52], ["Al", -1.62, -7.59, -4.56], ["Al", 1.54, -4.54, -1.36], ["Al", -4.46, -13.54, -1.4], ["Al", -1.54, -10.64, 1.48], ["Al", -1.51, -10.48, -1.51], ["Al", 1.53, -7.47, 1.67], ["Al", 1.49, -7.58, -1.47], ["Al", -7.51, -13.5, -1.46], ["Al", -7.44, -13.54, -4.4], ["Al", -4.51, -10.57, -1.46], ["Al", 1.59, -10.41, 4.41], ["Al", 4.49, -7.63, 4.64], ["Al", 4.6, -7.62, 1.61], ["Al", -4.4, -13.56, 1.6], ["Al", -1.36, -16.59, 4.68], ["Al", 4.61, -10.58, 7.75], ["Al", 4.69, -10.63, 4.72], ["Al", -4.47, -16.48, 4.7], ["Al", -4.5, -16.57, 1.64], ["Al", -1.39, -13.53, 4.44], ["Al", -10.44, -10.43, -4.37], ["Al", -7.53, -7.51, -1.47], ["Al", -7.49, -10.55, -1.34], ["Al", 4.49, -16.49, -10.45], ["Al", -4.54, -7.36, -1.61], ["Al", -1.32, -4.52, 1.59], ["Al", -1.52, -4.46, -1.38], ["Al", -10.47, -10.59, -1.43], ["Al", -4.5, -10.49, 1.56], ["Al", 7.59, -16.43, -7.45], ["Al", -1.61, -7.5, 1.48], ["Al", 10.53, -13.58, -7.53], ["Al", 1.52, -19.51, -10.42], ["Al", 4.55, -22.53, -7.33], ["Al", 7.6, -19.4, -4.48], ["Al", -1.54, -10.45, 4.54], ["Al", 10.56, -16.5, -4.57], ["Al", 1.53, -22.49, -7.39], ["Al", -7.41, -13.51, 1.66], ["Al", 4.46, -19.44, -7.33], ["Al", 7.78, -22.52, -4.44], ["Al", 4.52, -10.42, -10.47], ["Al", 10.61, -19.71, -4.33], ["Al", 13.51, -16.55, -1.39], ["Al", 13.59, -16.57, -4.34], ["Al", 4.61, -22.51, -4.33], ["Al", -1.37, -16.47, -13.5], ["Al", 1.38, -13.46, -10.49], ["Au", 0.01, -17.99, -11.92], ["Au", 2.91, -15.07, -11.9], ["Au", 6.14, -11.92, -11.81], ["Au", 0.02, -21.0, -8.92], ["Au", 3.02, -18.0, -8.91], ["Au", 6.02, -14.95, -8.98], ["Au", 8.95, -11.88, -8.79], ["Au", 3.04, -21.03, -5.84], ["Au", 6.05, -17.92, -5.92], ["Au", 8.96, -14.89, -5.89], ["Au", 6.22, -20.95, -3.05], ["Au", 1.42, -22.66, -1.47], ["Au", 9.16, -18.01, -2.96], ["Au", 12.04, -15.04, -2.92], ["Au", -1.42, -13.37, -10.49], ["Au", -2.92, -15.07, -12.12], ["Au", -3.0, -17.91, -8.94], ["Au", 0.09, -15.04, -8.86], ["Au", 3.0, -11.98, -9.01], ["Au", 5.99, -8.9, -8.94], ["Au", 0.05, -17.99, -5.93], ["Au", 3.06, -15.01, -5.92], ["Au", 5.97, -11.96, -5.95], ["Au", -0.04, -20.92, -3.04], ["Au", 3.1, -18.07, -2.89], ["Au", 6.04, -14.99, -2.91], ["Au", 8.99, -12.0, -2.94], ["Au", 6.18, -17.99, -0.12], ["Au", 9.07, -15.02, 0.11], ["Au", -6.15, -15.04, -8.81], ["Au", -1.26, -10.53, -7.57], ["Au", -3.2, -11.91, -8.92], ["Au", -2.95, -14.97, -5.98], ["Au", 0.12, -12.15, -5.86], ["Au", 2.94, -9.01, -5.99], ["Au", -2.99, -18.02, -2.96], ["Au", 0.04, -15.03, -2.91], ["Au", 3.05, -12.01, -2.91], ["Au", 6.0, -9.03, -2.93], ["Au", 0.11, -18.0, -0.05], ["Au", 3.0, -15.05, 0.14], ["Au", 5.99, -12.06, 0.13], ["Au", 1.51, -4.54, -4.58], ["Au", 5.94, -15.31, 2.97], ["Au", -1.45, -19.57, 1.67], ["Au", -4.54, -7.49, -4.39], ["Au", 9.09, -12.1, 2.85], ["Au", -5.91, -12.12, -5.88], ["Au", -3.07, -9.12, -6.07], ["Au", -5.95, -15.04, -2.9], ["Au", -2.97, -12.03, -2.95], ["Au", -0.02, -9.01, -3.04], ["Au", 3.05, -6.07, -2.84], ["Au", -1.55, -13.38, 1.52], ["Au", -3.04, -15.17, 0.03], ["Au", 1.64, -10.67, 1.72], ["Au", 0.07, -11.96, -0.13], ["Au", 3.05, -8.96, 0.05], ["Au", -4.56, -4.41, -1.48], ["Au", -3.07, -17.97, 3.24], ["Au", 1.39, -13.69, 4.56], ["Au", -0.11, -15.26, 2.88], ["Au", 3.29, -12.19, 3.28], ["Au", 6.06, -9.15, 3.14], ["Au", 6.11, -12.05, 6.33], ["Au", -8.87, -11.92, -3.02], ["Au", -6.11, -9.13, -2.88], ["Au", -2.77, -5.91, -3.0], ["Au", -5.96, -12.06, 0.1], ["Au", -3.07, -9.0, -0.03], ["Au", 1.5, -4.53, 1.61], ["Au", -0.05, -6.14, -0.03], ["Au", -5.96, -15.05, 3.14], ["Au", -3.12, -11.94, 3.21], ["Au", 1.52, -7.65, 4.61], ["Au", -0.2, -9.02, 2.92], ["Au", 3.24, -6.07, 3.1], ["Au", -2.85, -15.0, 6.12], ["Au", -0.01, -11.82, 5.96], ["Au", 3.15, -9.23, 6.22], ["Au", -2.95, -17.92, -14.91]]}, "run_times": ["relaxations with the learned potential PET-MAD, and not DFT, 4 runs (207 atoms): 21 to 62 s each on 4 vCPUs (AMD EPYC, Intel Xeon).", "PBEsol relaxation, in VASP, 4 runs (207 atoms): 376 to 2,245 s each on 32 vCPUs (AMD EPYC, Intel Xeon).", "r²SCAN single point with optical matrix elements, in VASP, 6 runs (207 atoms): 2,071 to 3,749 s each on 32 vCPUs (AMD EPYC, Intel Xeon).", "PBEsol single point with optical matrix elements, in VASP, 6 runs (207 atoms): 1,274 to 2,113 s each on 32 vCPUs (AMD EPYC).", "LDA single point with optical matrix elements, in VASP, 6 runs (207 atoms): 1,201 to 1,751 s each on 32 vCPUs (AMD EPYC, Intel Xeon)."]}